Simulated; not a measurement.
{"film": "amorphous In–Zn oxide (In:Zn = 1:3)", "defect": "one added Cl", "series": "Added Cl atoms in amorphous In–Zn oxide (In:Zn = 1:3), from site to site", "method": "Plane-wave PAW DFT in our DFT code, at the one k-point (¼, ¼, ¼) and at the film's own fixed lattice. r²SCAN found the structures, with the middle of a smooth cutoff at 330 eV in the searches and then at 540 eV. HSE06, DD-PBE0 and HISS are single points at those structures, at 510 eV. DD-PBE0 has 1/ε∞ = 0.252 of exact exchange, by the film's calculated ε∞, and HISS is a double range-separated hybrid. An even number of electrons was relaxed without spin, and then tested for a lower magnetic state in r²SCAN, but not in the hybrids. \"HSE06, relaxed\" is no single point, but has each structure converged again in HSE06. At each charge DFT relaxed starting structures about the site. Where a first round of those gave a form of the wanted sort, with an even number of electrons, a learned potential proposed more. The lowest form of that sort was taken, which needn't be the lowest in the cell. Where hops were searched, it then settled, step by step, into any lower minimum that it reaches with its charge kept, either over less than 0.2 eV or, if that minimum is no hop away, by a way no higher than its lowest hop. The film wasn't annealed about it. Only the ion Cl⁻ was searched, between the film's atoms or in the place of an O that it pushes out. The first starts lay within about 3.5 Å of the chosen O, and were followed wherever they relaxed to. A formation energy has the Fermi level at the same method's conduction edge, counts Cl from ½Cl₂ at rest, and has Kumagai and Oba's correction for a charge's images. The edges are from a 2×2×2 mesh through Γ. Electrons that spread over more than a quarter of the atoms are the band's, and give no value. Atoms' charges and spins, lengths and harmonic wavenumbers are r²SCAN's, the last with all but the defect's own atoms held. A free energy adds the ideal gases, those atoms' modes and an O₂'s spin states, less the chosen O's three modes for each O of the film that those atoms include or replace, and no other change in the film's vibrations or edges. To see whether the glass itself had relaxed, each of r²SCAN's forms was undone and relaxed, which can miss a gain. A form one hop away wasn't, and may include one. It's the end of a hop that was recorded, and others may end lower. In, Ga and Zn count as bonded to O, F or N within 2.65, 2.35 and 2.5 Å, and to Cl within 0.35 more. Two anions are bonded within 2.1 Å, or 2.3 with Cl. A metal's count of O leaves out an added O₂. Its bond to O is broken or made if it passes that length by 0.15 Å on both sides. Coordinates are in Å from the middle of the defect's anions, or from the O that has most of a lone hole, as are a form's distances to the chosen site and to other forms. The film's change leaves out any atom that is added or taken out, with its bonds.", "film's_making": "The film is modelled by 7 cubic, periodic and stoichiometric cells of 153 atoms, with no surface and no hydrogen of their own. A learned potential cooled each from a melt, at 30 K/ps from 1,900 to 700 K, at no pressure. Most compositions were cooled more slowly, but those like this one then tend to crystallise. 3 more of this film's cells were dropped for beginning to crystallise. r²SCAN relaxed the cells to zero pressure, though a cube keeps a shear stress of about 1 GPa, and aged them: it put a vacancy (neutral, and +2) or a proton at each O, or a hydride beside each metal atom, relaxed, undid that and relaxed again, and kept any form that was over 0.04 eV lower with no O–O or metal–metal bond. A wider search can still find lower ones. A sputtered or ALD film isn't made so, and its structure may differ.", "known_errors": "At 30 sites of ten such defects in three compositions, r²SCAN's search was repeated with up to twice the starts and other random shakes. Of their 55 forms, 51 kept their energy within 0.05 eV. The other four differed by 0.3 to 0.5 eV (20 to 35% of r²SCAN's mean gap), two each way, so a search can miss a lower form. In cells four times as large, relaxed again in r²SCAN at the lower cutoff and with no new search, 55 formation energies moved by 0.13 eV, and 39 levels by 0.12 (root mean squares; both about 9% of that gap). Those of charged added O, of two holes and of two trapped electrons moved by up to 0.5. At the same structures, 16 r²SCAN levels differed in VASP by 0.04 eV, and 47 formation energies by 0.08 (root mean squares; 3 and 6% of that gap).", "lab_check": "No energy or level of this defect in an amorphous film was compared with a measurement, so those and their trends with composition are unchecked. In crystals, the enthalpies of making ZnCl₂, GaCl₃ and InCl₃ from their metals' oxides and Cl₂, with O₂ given off, were compared with measured ones, at 298 K and with r²SCAN's harmonic modes. HSE06's were 0.06 eV off for each Cl (a root mean square; 25% of these small enthalpies), within our bar of 0.2 eV, r²SCAN's 28%, DD-PBE0's 24% and HISS's 9%. HSE06's changes between metals were off by 12% of the measured changes, within our bar of 50%. None has dispersion, which would lower these open crystals, so errors may cancel there. HSE06's gap of amorphous InGaZnO₄ is 21% under measured ones, and DD-PBE0's and HISS's are 8 to 9% over.", "cell": {"atoms": "In18 Zn54 O81", "side_Å": 12.4, "film's_density_g/cm³": 6.03}, "site": "cell 5, site 138, an O that was chosen at random, apart from its cell's others", "cell's_gap_eV": {"r²SCAN": 1.01, "HSE06": 2.14, "DD-PBE0": 2.84, "HISS": 3.02, "HSE06, relaxed": 2.17}, "calculated_static_permittivity_in_the_correction": 13.3, "charges": [{"charge": "−1", "starting_structures": "45", "it_is": "a chloride ion", "its_anions": [{"atom": "Cl", "its_metals_(and_how_many_O_each_has)": "Zn at 2.49 Å (4 O), In at 2.83 Å (4 O)", "Bader_charge_e": -0.71}], "from_the_chosen_site_Å": 7.49, "film's_change": {"furthest_move": "O by 1.24 Å", "move_over_0.5_Å": "2 O and 1 Zn", "bonds_broken": "3 Zn–O", "bonds_made": "1 In–O and 3 Zn–O"}, "atoms_within_3.5_Å_xyz": "Cl 0.00 0.00 0.00; Zn -1.19 -2.19 0.00; In 1.37 1.69 1.81; O 0.81 0.85 -2.59; O -2.79 -0.78 -0.02; Zn 0.68 2.46 -1.42; Zn 0.74 -1.47 2.50; O 2.33 -0.13 1.87; O 0.45 2.97 0.46; O 0.62 -2.85 1.07; Zn -0.97 0.34 -2.96; Zn -2.54 -0.14 1.87; Zn 2.06 -0.59 -2.32; O -1.10 -1.10 2.76", "its_own_atoms'_wavenumbers_cm⁻¹": [208, 175, 110], "formation_energy_eV": {"r²SCAN": -0.77, "HSE06": -0.54, "DD-PBE0": -0.89, "HISS": -1.18, "HSE06, relaxed": -0.57}, "of_which_the_images'_correction_in_r²SCAN_eV": 0.12, "to_add_for_a_free_energy_eV": {"against": "1 bar of Cl₂", "100 °C": 0.32}}], "note_on_the_runs": "A run of rough relaxations has up to four, with the time of all and the steps of the longest.", "run_times": ["rough r²SCAN relaxations of a search, in our DFT code, 13 runs (153 to 154 atoms): 54 to 985 s each on 4 vCPUs (AMD EPYC, Intel Xeon).", "relaxations with a learned potential, and not DFT (154 atoms): 7 s on one shared H100.", "r²SCAN relaxation and single point, in our DFT code, 3 runs (153 to 154 atoms): 130 to 266 s each on 8 vCPUs (AMD EPYC).", "single points in HSE06, DD-PBE0, HISS, with the search for lower states, in our DFT code (154 atoms): 719 s on 16 vCPUs (Intel Xeon).", "HSE06 relaxation and single point, in our DFT code (154 atoms): 455 s on 16 vCPUs (Intel Xeon).", "r²SCAN force constants by finite differences, in our DFT code, 2 runs (153 to 154 atoms): 176 to 235 s each on 8 vCPUs (AMD EPYC).", "the molecule Cl₂ in each method, with its modes, in our DFT code (2 atoms): 154 s on 8 vCPUs (AMD EPYC).", "rough r²SCAN relaxations of a search, in our DFT code (153 atoms): 53 s on 8 vCPUs (AMD EPYC).", "single points in HSE06, DD-PBE0, HISS, with the search for lower states, in our DFT code (153 atoms): 40 s on one H200.", "HSE06 relaxation and single point, in our DFT code (153 atoms): 17 s on one H200.", "single points in r²SCAN, HSE06, DD-PBE0, HISS, with the search for lower states, in our DFT code (153 atoms): 93 s on one H200.", "single points in HSE06, with the search for lower states, in our DFT code (153 atoms): 32 s on one H200."]}